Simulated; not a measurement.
{"formula": "SrNiCuGe", "space_group": "R3m", "property": "orbital make-up of the electronic states", "method": {"name": "r²SCAN, with Löwdin's projections of the states", "program": "our DFT code", "known_error": "In our tests on 61 crystals, our DFT code and VASP agreed within 0.05 eV on a centre and 1 point on a share nine times in ten, but another choice of orbitals often changes a share by 10 to 60% of itself, and typically moves a centre by 0.1 eV, or by 0.3 for an early metal's d and 0.7 for a metal's p."}, "notes": ["Our DFT code projects the states on free atoms' orbitals, made orthogonal by Löwdin's method, and our own script averages over energy, so counts and shares are approximate.", "A shell's centre is the mean energy of the middle 80% of its filled states, over all its element's atoms, and its marks are the means around their 10% and 90% points. Its count includes its share of the bonds, so a formally empty shell has one too.", "Energies are from the Fermi level, and states are counted down to −12 eV, or −17 for Ge 4s and Ge 4p. A shell may have gaps between its marks, so its centre is a mean and needn't be a level. Weight in a distant band can pull a mark far out, and the centre too.", "Densities of states are of both spins, and are converged to about 5%, except beside narrow peaks and in dips. Those at the Fermi level are averaged over about 0.1 eV, so beside a steep edge they take in its tail.", "The rest of the states lies in shells that aren't named, such as most elements' outer s, or in no orbital, as between the atoms. Most metals' empty p shells aren't projected on, so their neighbours' counts and shares take in part of that weight.", "The empty d shell of Sr is projected on for the shares, and not for the counts.", "The d shell of Sr is wide enough to take in part of the neighbours' states, so its weight at the Fermi level can be too high."], "structure": {"cell": {"a": 4.148, "c": 15.838}, "sites": [["Sr", "3a", 0, 0, 0], ["Ni", "3a", 0, 0, 0.1875], ["Cu", "3a", 0, 0, 0.8104], ["Ge", "3a", 0, 0, 0.5113]], "relaxed_in": "r²SCAN", "starting_structure": "a calculated one from the Alexandria database"}, "values": {"filled_shells": {"Ni 3d": {"electrons_per_atom": 9.0, "centre_eV": -1.74, "lower_mark_eV": -3.3, "upper_mark_eV": -0.8}, "Cu 3d": {"electrons_per_atom": 9.8, "centre_eV": -3.43, "lower_mark_eV": -4.3, "upper_mark_eV": -2.2}, "Ge 4s": {"electrons_per_atom": 1.5, "centre_eV": -9.29, "lower_mark_eV": -10.3, "upper_mark_eV": -4.7}, "Ge 4p": {"electrons_per_atom": 3.7, "centre_eV": -3.25, "lower_mark_eV": -5.6, "upper_mark_eV": -0.6}}, "states_at_the_fermi_level_per_eV_per_atom": 0.46, "mean_states_per_eV_per_atom_in_ranges_from_the_fermi_level": {"−1.5 to 0 eV": 0.87, "−0.3 to 0 eV": 0.52, "0 to 0.3 eV": 0.42, "0 to 1.5 eV": 0.48}, "shares_at_the_fermi_level_percent": {"Ni 3d": 35, "Ge 4p": 27, "Sr 4d": 18, "Cu 3d": 7, "Ge 4s": 1, "the rest": 11}, "states_at_the_fermi_level_per_eV_per_atom_of_its_element": {"Sr 4d": 0.34, "Ni 3d": 0.65, "Cu 3d": 0.13, "Ge 4s": 0.025, "Ge 4p": 0.49}}, "ground_state": {"method": "r²SCAN", "program": "our DFT code", "energy_above_hull_meV_per_atom": 63, "magnetic_order": "none"}, "notes_on_the_results": {"notes": ["Within 1.5 eV of the Fermi level the density of states, per eV and atom and averaged over about 0.1 eV, is highest (3.22) at the lower end of that range. Within 1.5 eV of the Fermi level it is lowest (0.29) at +0.35 eV."]}, "run_times": {"this_property": ["Our DFT code, r²SCAN single point with density of states, 2 runs (4 atoms, 10×10×10 k-mesh, 19×19×19 k-mesh for the density of states): 25 to 29 s each on 16 vCPUs (AMD EPYC).", "Of these, the runs added for the analysis of the shells (methods run: r²SCAN) used 6.7 vCPU-minutes.", "Of these, the runs added for the analysis of the Fermi level (methods run: r²SCAN) used 7.7 vCPU-minutes.", "A calculation may also rest on runs that weren't added for it."]}}